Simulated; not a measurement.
{"formula": "HfZrAs2", "space_group": "P6_3mc", "property": "orbital make-up of the electronic states", "method": {"name": "r²SCAN, with Löwdin's projections of the states", "program": "our DFT code", "known_error": "In our tests on 61 crystals, our DFT code and VASP agreed within 0.05 eV on a centre and 1 point on a share nine times in ten, but another choice of orbitals often changes a share by 10 to 60% of itself, and typically moves a centre by 0.1 eV, or by 0.3 for an early metal's d and 0.7 for a metal's p."}, "notes": ["Our DFT code projects the states on free atoms' orbitals, made orthogonal by Löwdin's method, and our own script averages over energy, so counts and shares are approximate.", "A shell's centre is the mean energy of the middle 80% of its filled states, over all its element's atoms, and its marks are the means around their 10% and 90% points. Its count includes its share of the bonds, so a formally empty shell has one too.", "Energies are from the Fermi level, and states are counted down to −17 eV. A shell may have gaps between its marks, so its centre is a mean and needn't be a level. Weight in a distant band can pull a mark far out, and the centre too.", "Densities of states are of both spins, and are converged to about 5%, except beside narrow peaks and in dips. Those at the Fermi level are averaged over about 0.1 eV, so beside a steep edge they take in its tail.", "The rest of the states lies in shells that aren't named, such as most elements' outer s, or in no orbital, as between the atoms. Most metals' empty p shells aren't projected on, so their neighbours' counts and shares take in part of that weight.", "These states are calculated without spin–orbit coupling, which would split Hf 5d."], "structure": {"cell": {"a": 3.812, "c": 12.795}, "sites": [["Hf", "2b", "1/3", "2/3", 0], ["Zr", "2b", "1/3", "2/3", 0.266], ["As", "2a", 0, 0, 0.3852], ["As", "2b", "1/3", "2/3", 0.6308]], "relaxed_in": "r²SCAN", "starting_structure": "a calculated one from the Open Quantum Materials Database"}, "values": {"filled_shells": {"Hf 5d": {"electrons_per_atom": 3.1, "centre_eV": null, "lower_mark_eV": null, "upper_mark_eV": -0.6}, "Zr 4d": {"electrons_per_atom": 3.1, "centre_eV": -3.11, "lower_mark_eV": null, "upper_mark_eV": -0.5}, "As 4s": {"electrons_per_atom": 1.5, "centre_eV": -11.95, "lower_mark_eV": -12.9, "upper_mark_eV": -10.4}, "As 4p": {"electrons_per_atom": 3.8, "centre_eV": -4.02, "lower_mark_eV": -5.8, "upper_mark_eV": -2.4}}, "states_at_the_fermi_level_per_eV_per_atom": 0.32, "mean_states_per_eV_per_atom_in_ranges_from_the_fermi_level": {"−1.5 to 0 eV": 0.32, "−0.3 to 0 eV": 0.27, "0 to 0.3 eV": 0.33, "0 to 1.5 eV": 0.59}, "shares_at_the_fermi_level_percent": {"Zr 4d": 50, "Hf 5d": 38, "As 4p": 7, "As 4s": 1, "the rest": 4}, "states_at_the_fermi_level_per_eV_per_atom_of_its_element": {"Hf 5d": 0.48, "Zr 4d": 0.63, "As 4s": 0.003, "As 4p": 0.045}}, "ground_state": {"method": "r²SCAN", "program": "our DFT code", "energy_above_hull_meV_per_atom": 0, "magnetic_order": "none"}, "notes_on_the_results": {"notes": ["Part of Hf 5d lies far down, among the s bands, which pull its lower mark down to −9.3 eV, and can pull its centre too, which comes out at −3.50 eV, so neither is given as a value.", "Part of Zr 4d lies far down, among the s bands, which pull its lower mark down to −8.1 eV, so that isn't given as a value.", "Within 1.5 eV of the Fermi level the density of states, per eV and atom and averaged over about 0.1 eV, is highest (0.93) at +1.20 eV. Within 1.5 eV of the Fermi level it is lowest (0.18) at the lower end of that range."]}, "run_times": {"this_property": ["Our DFT code, r²SCAN single point with density of states (8 atoms, 363 k-points, 2,400-point k-mesh for the density of states): 25 s on 16 vCPUs (AMD EPYC)."]}}